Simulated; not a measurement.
{"formula": "AgNiF6", "space_group": "R-3", "property": "refractive index and optical absorption", "method": {"name": "r²SCAN+U by independent particles, moved to HSE06's gap, without excitons, local fields, phonons or spin–orbit coupling", "program": "dft", "known_error": "We have no test on magnets, and in our tests on 54 other crystals with direct gaps over 1.2 eV, it missed the refractive index measured below the gap by 3% on average."}, "notes": ["In a magnet one shift for all transitions is crude, and those within an ion's own shell, which colour many such crystals, are missing. Its magnetic order, with its orbitals, has less symmetry than the given structure, and so adds to any difference between polarisations. Domains, or warmth, would average that part out.", "HSE06 can hold up moments and open a false gap in a compound that is really a metal, as many with one d electron or a mixed valence are.", "The onsets share the error of HSE06's gap. In our tests on 44 magnetic insulators of 3d metals, HSE06 missed the measured gap, mostly an edge of absorption, by 0.7 eV on average, and was usually too wide.", "The remaining notes are on the crystal's structure and ground state.", "r²SCAN+U can choose the wrong magnetic order, or give one to a crystal that really has none."], "caution": "Some of these results are doubtful; see the notes after them.", "values": {"refractive_index_at_long_wavelengths": 3.16, "electronic_permittivity": 9.98, "refractive_index_at_589_nm": 1.23, "refractive_index_at_589_nm_by_polarisation": {"across c": 1.38, "along c": 0.97}, "birefringence_at_long_wavelengths": 0.073, "birefringence_at_589_nm": 0.41, "abbe_number": null, "onset_of_direct_absorption_at_1_per_μm_eV": 0.85, "onset_above_band_gap_eV": 0.01, "onset_of_direct_absorption_at_10_per_μm_eV": 1.14, "direct_absorption_at_589_nm_per_μm": 16, "efficiency_of_an_ideal_solar_cell_0.5_μm_thick_by_direct_absorption_percent": 26.7}, "structure": {"cell": {"a": 4.978, "c": 13.707}, "sites": [["Ag", "3a", 0, 0, 0], ["Ni", "3b", 0, 0, 0.5], ["F", "18f", 0.0247, 0.3693, 0.2453]], "relaxed_in": "r²SCAN+U (U = 2.4 eV on Ni)", "starting_structure": "a calculated one from the Alexandria database"}, "ground_state": {"method": "r²SCAN+U", "program": "dft", "energy_above_hull_meV_per_atom": 26, "magnetic_order": "ferrimagnetic", "kind_of_order_is_decided_in_this_method": false}, "notes_on_the_results": {"notes": ["Every transition is moved up by 0.39 eV, which makes the least direct gap 0.84 eV, as in HSE06. That is also its band gap.", "The transition across r²SCAN+U's least direct gap is weak: its Kane energy 2|p|²/m is 0.14 eV, as a mean over polarisations (0.21 across c and 0.01 along c). The first transition at that point whose mean Kane energy is 1 eV or more lies 1.79 eV higher.", "Some polarisation reaches 1 per μm at 0.84 eV, and at 1.01 eV all of them do, a spread of 0.16 eV. By axis, it is first reached at 0.84 eV across c and 1.01 eV along c.", "Up to 8 eV, the mean ε₂, smoothed by 0.1 eV, has peaks of 20 at 1.3 eV, 7.7 at 2.7 eV, 2.2 at 5.3 eV and 1.1 at 7.0 eV.", "Light of 589 nm lies above the direct gap, so the index there is the real part of a complex one, which we haven't tested and which can change fast with the wavelength. The mean index rises by 1.4541 from 656 to 486 nm, for an Abbe number of 0.2, which doesn't count, since the crystal absorbs at or near those wavelengths.", "Sunlight (AM1.5G) offers 52.5 mA/cm² above the band gap of 0.84 eV, of which a film 500 nm thick on a mirror, with no reflection at its front, absorbs 52.2. With only the radiative loss of a perfect absorber with that gap, a film's efficiency would be 26.7%.", "The remaining notes are on the crystal's structure and ground state.", "The magnetic order is undecided, since the states that were compared may fill their orbitals differently.", "In its magnetic order, a distortion shifts atoms by up to 0.06 Å, which is averaged out in the structure that is given.", "The crystal has moments on Ag, which has no U, and in our tests on such compounds the gap in r²SCAN+U was typically a third of HSE06's."]}, "run_times": {"this_property": ["HSE06 single point with band energies, 2 runs (16 atoms, 60 k-points, bands at 7 k-points, spin-polarised): 94 s to 1.9 min each on 16 vCPUs (AMD EPYC).", "PBEsol+U single point, 6 runs (16 atoms, 18 k-points, spin-polarised): 9 to 18 s each on 4 vCPUs (AMD EPYC), summing to 85 s.", "PBEsol+U search for the lowest filling of the orbitals (16 atoms, 18 k-points, spin-polarised, light settings): 50 s on 4 vCPUs (AMD EPYC).", "r²SCAN+U single point with independent-particle optics (16 atoms, 224 k-points, 135 bands, k·p interpolation between the k-points, spin-polarised): 96 s on 16 vCPUs (AMD EPYC).", "r²SCAN+U single point with independent-particle optics (16 atoms, 224 k-points, 1 k-point for the optics, 29 empty bands, spin-polarised): 1.7 min on 16 vCPUs (AMD EPYC).", "Together these used 1.9 vCPU-hours."]}}